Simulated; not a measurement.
{"material": "amorphous AlSmO₃ on InAs", "family": "amorphous insulators on silicon, germanium and other cubic channels", "design": {"channel": "InAs", "host": "Sm", "guest": "Al", "share": 0.5, "nitrogen": 0}, "what": "one cell of amorphous AlSmO₃", "formula": "Al21Sm21O63", "method": "Quenched from the melt with the learned potential PET-MAD, which also gave the vibrations, and relaxed with its cell in r²SCAN (our DFT code). The gap with vibrations is from one snapshot, so its difference from the gap at rest is noisy. A gap is at Γ. It passes over one filled level for every 20 anions, and up to as many empty ones that are spread over fewer than ten atoms. The optical permittivity is from r²SCAN in VASP.", "check_against_measurements": {"summary": "This method failed its check, against internal photoemission from one group on 12 channels and photoemission from seven groups on silicon. Between channels, a change in the insulator's conduction edge over the channel's valence edge was 0.68 eV off (root mean square), where 0.5 was allowed and predicting no change gives 0.70. A change of insulator was 0.69 eV off for electrons, against 0.64, and 0.87 for holes, against 0.92. Without silica, both were about twice as far off as predicting no change. Against internal photoemission, the conduction edges of insulators other than silica lay 0.5 eV too low on silicon, on average, and 0.5 eV too high on germanium. Barriers for holes were 0.7 eV too high on average, and Al₂O₃'s and HfO₂'s on silicon 0.9 to 2.3 eV too high. Nine of the alloy channels weren't compared, SiGe among them. The channel's gap, which the barrier for electrons subtracts, is unchecked, as are the density, the permittivity and the bonds.", "properties": {}}, "known_limit": "Where our DFT code holds a lanthanide's 4f shell in the core, it uses pslibrary's PAW files with an added f projector. That projector was set by agreement with VASP, so a repeat in VASP isn't wholly independent.", "caveats": ["The learned potential treated Sm as Y. DFT has Sm with its 4f shell in the core, so the edges leave out any 4f levels.", "By our own rule, a cell is partly crystallised if its cations' strongest Bragg peak is over half a perfect crystal's. Glassy ones have 0.15 to 0.4 of it, and some lie between.", "The hybrid's gaps of these glasses can miss those of real films by about 2 eV either way. Silica's is 9.9 eV against a measured 8.9 (Afanas'ev and Stesmans, 2000)."], "quench_ps": 13.8, "partly_crystallised": false, "density_g_cm3": 5.416, "optical_permittivity_zz": 3.394, "gap_ev": {"r2scan": 4.072, "hse06": 5.053, "dielectric_dependent_pbe0": 6.196, "dielectric_dependent_pbe0_with_vibrations": 5.873}, "cations": {"Al": {"anions_around": 4.333, "median_bond_angstrom": 1.786}, "Sm": {"anions_around": 6.333, "median_bond_angstrom": 2.364}}, "largest_force_left_ev_angstrom": 0.028, "structure_from_learned_potential": {"lattice_angstrom": [[11.201, 0.0, 0.0], [0.0, 11.201, 0.0], [0.0, 0.0, 11.201]], "sites_fractional": [["O", 0.7096, 0.8093, 0.1275], ["Al", 0.8425, 0.8242, 0.465], ["Sm", 0.7573, 0.1431, 0.2777], ["Sm", 0.3682, 0.2446, 0.369], ["Al", 0.1476, 0.4743, 0.4605], ["Al", 0.5676, 0.6521, 0.4185], ["O", 0.4197, 0.622, 0.941], ["O", 0.6552, 0.5875, 0.3063], ["O", 0.7891, 0.155, 0.7455], ["O", 0.9825, 0.9036, 0.4367], ["O", 0.6848, 0.1554, 0.4668], ["O", 0.9547, 0.8473, 0.0576], ["Sm", 0.9286, 0.79, 0.8617], ["Sm", 0.265, 0.9353, 0.9041], ["O", 0.1186, 0.2939, 0.9647], ["Sm", 0.2688, 0.0622, 0.5906], ["Al", 0.4392, 0.6652, 0.7859], ["Sm", 0.0272, 0.1399, 0.8283], ["Al", 0.818, 0.0107, 0.6786], ["Al", 0.2319, 0.0855, 0.1711], ["O", 0.5615, 0.1933, 0.8731], ["O", 0.2574, 0.3754, 0.5221], ["O", 0.6377, 0.4759, 0.0546], ["O", 0.2381, 0.8315, 0.0731], ["O", 0.2245, 0.4475, 0.7594], ["Al", 0.4708, 0.1458, 0.7562], ["Sm", 0.5901, 0.7428, 0.9955], ["O", 0.7276, 0.3707, 0.6052], ["O", 0.9172, 0.1025, 0.9875], ["Sm", 0.7167, 0.5903, 0.7169], ["O", 0.2053, 0.4896, 0.3156], ["O", 0.5483, 0.0156, 0.6909], ["Sm", 0.5087, 0.0666, 0.1249], ["O", 0.6828, 0.1437, 0.0967], ["O", 0.416, 0.2824, 0.6888], ["Sm", 0.093, 0.3907, 0.1788], ["O", 0.4825, 0.239, 0.2182], ["Al", 0.6686, 0.3097, 0.4725], ["Sm", 0.5772, 0.4196, 0.2297], ["O", 0.8719, 0.6698, 0.495], ["O", 0.3371, 0.9971, 0.2405], ["O", 0.415, 0.53, 0.1752], ["O", 0.9348, 0.6871, 0.2306], ["Sm", 0.5831, 0.9942, 0.4866], ["Al", 0.3447, 0.5203, 0.0337], ["O", 0.4154, 0.5901, 0.4174], ["O", 0.2691, 0.7322, 0.2919], ["O", 0.2977, 0.1034, 0.0252], ["O", 0.3653, 0.6363, 0.6506], ["Al", 0.0159, 0.0339, 0.3405], ["Sm", 0.461, 0.4737, 0.5895], ["O", 0.7382, 0.3519, 0.335], ["O", 0.5368, 0.5169, 0.7666], ["O", 0.9152, 0.4485, 0.1652], ["Sm", 0.8204, 0.5198, 0.0068], ["Al", 0.8052, 0.3127, 0.7287], ["O", 0.7631, 0.9206, 0.5624], ["Al", 0.8493, 0.8191, 0.1989], ["Sm", 0.0903, 0.6998, 0.1099], ["O", 0.5598, 0.9408, 0.9389], ["O", 0.8033, 0.9299, 0.8118], ["O", 0.4152, 0.0986, 0.479], ["Al", 0.9862, 0.6512, 0.6009], ["O", 0.0889, 0.0335, 0.1901], ["O", 0.1971, 0.8876, 0.5783], ["O", 0.8817, 0.9807, 0.2263], ["O", 0.0084, 0.4109, 0.4314], ["O", 0.9628, 0.313, 0.7256], ["O", 0.1397, 0.1013, 0.436], ["O", 0.0838, 0.9537, 0.8575], ["Al", 0.2636, 0.2601, 0.0188], ["Sm", 0.8483, 0.533, 0.3391], ["Al", 0.2623, 0.3248, 0.6771], ["Sm", 0.0594, 0.4601, 0.8347], ["O", 0.0022, 0.6168, 0.9538], ["O", 0.1623, 0.2053, 0.6713], ["O", 0.9876, 0.7953, 0.6644], ["O", 0.2301, 0.2449, 0.1873], ["O", 0.93, 0.1621, 0.3664], ["O", 0.5187, 0.3563, 0.4377], ["O", 0.6081, 0.0014, 0.2831], ["O", 0.7626, 0.6743, 0.9076], ["O", 0.1927, 0.5284, 0.0751], ["Al", 0.3268, 0.5846, 0.2874], ["Al", 0.6155, 0.8426, 0.2611], ["Al", 0.5233, 0.894, 0.7894], ["Sm", 0.0129, 0.2318, 0.5266], ["O", 0.7589, 0.8171, 0.3374], ["O", 0.3366, 0.0699, 0.7793], ["O", 0.9719, 0.0471, 0.6398], ["O", 0.5832, 0.747, 0.7782], ["O", 0.6152, 0.596, 0.5531], ["O", 0.3704, 0.3691, 0.987], ["Al", 0.3346, 0.843, 0.1972], ["Al", 0.0435, 0.9155, 0.5839], ["O", 0.7617, 0.4072, 0.8488], ["O", 0.3805, 0.8223, 0.8001], ["Al", 0.9667, 0.0007, 0.092], ["Sm", 0.7218, 0.077, 0.9217], ["Sm", 0.2866, 0.7309, 0.5112], ["Sm", 0.5557, 0.3841, 0.9032], ["O", 0.1255, 0.6141, 0.5303], ["O", 0.4854, 0.8215, 0.1611], ["O", 0.534, 0.8053, 0.4046], ["O", 0.9291, 0.5707, 0.7198]]}, "structure_after_r2scan": {"lattice_angstrom": [[11.69, 0.049, -0.208], [0.049, 10.847, -0.027], [-0.208, -0.027, 11.447]], "sites_fractional": [["O", 0.7148, 0.809, 0.1346], ["Al", 0.8449, 0.8199, 0.4767], ["Sm", 0.7546, 0.1488, 0.2708], ["Sm", 0.3724, 0.2245, 0.3445], ["Al", 0.1519, 0.4818, 0.4522], ["Al", 0.5525, 0.6532, 0.4141], ["O", 0.4479, 0.5968, 0.9268], ["O", 0.6289, 0.6215, 0.2876], ["O", 0.7635, 0.1445, 0.7274], ["O", 0.9697, 0.904, 0.4344], ["O", 0.7025, 0.1591, 0.4623], ["O", 0.9525, 0.8468, 0.067], ["Sm", 0.939, 0.7786, 0.8602], ["Sm", 0.2655, 0.9189, 0.9056], ["O", 0.1301, 0.292, 0.9582], ["Sm", 0.2677, 0.0777, 0.5928], ["Al", 0.4542, 0.6554, 0.7758], ["Sm", 0.0413, 0.1426, 0.8414], ["Al", 0.824, 0.0007, 0.683], ["Al", 0.2287, 0.0533, 0.1566], ["O", 0.5412, 0.1859, 0.8813], ["O", 0.2615, 0.3858, 0.5168], ["O", 0.6447, 0.4933, 0.0534], ["O", 0.2353, 0.879, 0.1032], ["O", 0.2492, 0.4686, 0.7555], ["Al", 0.4515, 0.1394, 0.7667], ["Sm", 0.611, 0.7218, 0.9927], ["O", 0.7495, 0.3734, 0.5968], ["O", 0.9211, 0.1115, 0.996], ["Sm", 0.7209, 0.5857, 0.7016], ["O", 0.193, 0.5011, 0.3047], ["O", 0.5236, 0.0115, 0.695], ["Sm", 0.5134, 0.0569, 0.1107], ["O", 0.6802, 0.1559, 0.0907], ["O", 0.3981, 0.2687, 0.6816], ["Sm", 0.0459, 0.3268, 0.2444], ["O", 0.4865, 0.2397, 0.2038], ["Al", 0.6747, 0.3171, 0.4685], ["Sm", 0.5689, 0.4286, 0.2195], ["O", 0.8708, 0.6585, 0.5128], ["O", 0.3459, 0.0143, 0.2514], ["O", 0.3984, 0.5385, 0.1662], ["O", 0.939, 0.6908, 0.2406], ["Sm", 0.586, 0.9981, 0.49], ["Al", 0.348, 0.5307, 0.0187], ["O", 0.4134, 0.5813, 0.4057], ["O", 0.2763, 0.7402, 0.2912], ["O", 0.2966, 0.0991, 0.0244], ["O", 0.3862, 0.6482, 0.6357], ["Al", 0.0062, 0.0336, 0.341], ["Sm", 0.4564, 0.4602, 0.5762], ["O", 0.7295, 0.3692, 0.3345], ["O", 0.5448, 0.5085, 0.7474], ["O", 0.9054, 0.4359, 0.1785], ["Sm", 0.8309, 0.4896, 0.9983], ["Al", 0.7971, 0.3011, 0.7283], ["O", 0.7622, 0.9128, 0.5686], ["Al", 0.8509, 0.8208, 0.2049], ["Sm", 0.0925, 0.7012, 0.1261], ["O", 0.5755, 0.9341, 0.9353], ["O", 0.8114, 0.9255, 0.8158], ["O", 0.4095, 0.083, 0.4756], ["Al", 0.9968, 0.6566, 0.6057], ["O", 0.0845, 0.0394, 0.2007], ["O", 0.1922, 0.8921, 0.5946], ["O", 0.8836, 0.9846, 0.2296], ["O", 0.0222, 0.4064, 0.4305], ["O", 0.9468, 0.3043, 0.7442], ["O", 0.1042, 0.0793, 0.466], ["O", 0.0827, 0.9369, 0.8718], ["Al", 0.2617, 0.2606, 0.0345], ["Sm", 0.8251, 0.5604, 0.336], ["Al", 0.2583, 0.3406, 0.671], ["Sm", 0.0997, 0.4799, 0.8618], ["O", 0.9915, 0.6067, 0.9817], ["O", 0.1507, 0.2306, 0.668], ["O", 0.9838, 0.8113, 0.6483], ["O", 0.2247, 0.2335, 0.1871], ["O", 0.9429, 0.1849, 0.3425], ["O", 0.526, 0.3401, 0.4329], ["O", 0.618, 0.9965, 0.2809], ["O", 0.7694, 0.6573, 0.8986], ["O", 0.2116, 0.5893, 0.0057], ["Al", 0.3202, 0.5833, 0.2828], ["Al", 0.6215, 0.8266, 0.2637], ["Al", 0.526, 0.8869, 0.7928], ["Sm", 0.9872, 0.2395, 0.5471], ["O", 0.7677, 0.8027, 0.344], ["O", 0.3184, 0.0694, 0.7873], ["O", 0.9653, 0.0515, 0.6497], ["O", 0.5904, 0.7416, 0.7679], ["O", 0.6183, 0.5814, 0.5315], ["O", 0.3634, 0.3691, 0.9953], ["Al", 0.3493, 0.8531, 0.2112], ["Al", 0.0456, 0.9357, 0.5716], ["O", 0.7413, 0.3845, 0.8442], ["O", 0.3951, 0.8085, 0.814], ["Al", 0.9657, 0.0038, 0.0988], ["Sm", 0.7214, 0.0813, 0.9157], ["Sm", 0.2839, 0.7428, 0.5086], ["Sm", 0.5466, 0.3907, 0.9041], ["O", 0.1251, 0.6209, 0.5281], ["O", 0.4875, 0.8277, 0.1599], ["O", 0.5321, 0.8114, 0.4026], ["O", 0.9656, 0.587, 0.7373]]}, "run_times": ["r²SCAN and HSE06 on the channel's crystal in our DFT code (8 atoms): 52 s on 16 vCPUs (AMD EPYC).", "melt, quench and vibrations of the glass with PET-MAD, 6 runs (105 atoms): 2,243 to 2,611 s each on 4 vCPUs (AMD EPYC).", "r²SCAN relaxation of the glass in our DFT code, 6 runs (105 atoms): 200 to 678 s each on 16 vCPUs (AMD EPYC, Intel Xeon).", "levels of the glass in our DFT code, once with HSE06 and twice with dielectric-dependent PBE0, 6 runs (105 atoms): 163 to 250 s each on 16 vCPUs (AMD EPYC).", "melt and quench of the insulator on the channel with PET-MAD, 10 runs (260 atoms): 699 to 1,397 s each on 16 vCPUs (AMD EPYC, Intel Xeon).", "r²SCAN relaxation of the stack in our DFT code, 10 runs (260 atoms): 432 to 1,750 s each on 16 vCPUs (AMD EPYC, Intel Xeon)."]}